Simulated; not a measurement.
{"formula": "K4ScNp3Se8", "space_group": "R-3m", "property": "Bader charges", "method": {"name": "r²SCAN+rVV10, with Bader's analysis of the density", "program": "our DFT code", "known_error": "In our tests on over 100 crystals, our DFT code's and VASP's mean charges of an element differed by 0.01 e in the median, and by about 0.3 e at most, in perchlorates, where our DFT code's match a calculation with all the electrons."}, "notes": ["A Bader charge is not an oxidation state: in a salt it's usually smaller, and in an alloy it also counts how the atoms share the space.", "Our own script averages the atoms' charges, and gives any maximum of the density on a bond between two like atoms of a non-metal or metalloid to those atoms.", "The values leave out spin–orbit coupling.", "The remaining notes are on the crystal's structure and ground state.", "A partly filled 5f shell has several states in r²SCAN, and a calculation can end in one that is up to 0.1 eV per atom above the lowest, with another gap and another ranking of the magnetic orders.", "The ground state's moments on neptunium are the spins alone, without the orbital moments that spin–orbit coupling brings. The real moments on neptunium, and their order, may be quite different, or they may vanish.", "r²SCAN puts the filled 5f levels of neptunium too high and the empty ones too low, so the real gap may be much wider than r²SCAN's.", "The ground state's two gaps alone don't show whether spin–orbit coupling has inverted the bands.", "With spin–orbit coupling a gap in r²SCAN+rVV10 is usually too narrow, unless the bands are inverted, so it needn't be nearer the real one than the gap without.", "r²SCAN+rVV10 can choose the wrong magnetic order, or give one to a crystal that really has none."], "caution": "The crystal's structure or ground state is in some doubt; see the notes after the results.", "structure": {"cell": {"a": 8.465, "c": 22.587}, "sites": [["K", "3a", 0, 0, 0], ["K", "9e", 0.5, 0, 0], ["Sc", "3b", 0, 0, 0.5], ["Np", "9d", 0.5, 0, 0.5], ["Se", "6c", 0, 0, 0.2381], ["Se", "18h", 0.1584, 0.8416, 0.5685]], "relaxed_in": "r²SCAN+rVV10", "starting_structure": "a calculated one from the Alexandria database"}, "values": {"mean_charges_e": {"K": 0.8, "Sc": 1.83, "Np": 1.79, "Se": -1.3}, "mean_basin_volumes_Å3": {"K": 21.4, "Sc": 11.5, "Np": 22.2, "Se": 37.9}}, "ground_state": {"method": "r²SCAN+rVV10", "program": "our DFT code", "energy_above_hull_meV_per_atom": 12, "magnetic_order": "ferromagnetic", "kind_of_order_is_decided_in_this_method": false}, "notes_on_the_results": {"notes": ["The remaining notes are on the crystal's structure and ground state.", "The magnetic order is undecided, since the lowest states are too close to rank with confidence.", "The gap depends on the order: in r²SCAN+rVV10 and on the same k-points, another state, with opposed spins and no net moment, has a gap that is 0.10 eV wider."]}, "run_times": {"this_property": ["Our DFT code, r²SCAN+rVV10 single point with Bader charges (16 atoms, 98 k-points, spin-polarised): 1.9 min on 16 vCPUs (Intel Xeon)."]}}